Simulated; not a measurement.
{"formula": "Sr2NbO3N", "space_group": "Cmcm", "property": "Bader charges", "method": {"name": "r²SCAN, with Bader's analysis of the density", "program": "our DFT code", "known_error": "In our tests on over 100 crystals, our DFT code's and VASP's mean charges of an element differed by 0.01 e in the median, and by about 0.3 e at most, in perchlorates, where our DFT code's match a calculation with all the electrons."}, "notes": ["A Bader charge is not an oxidation state: in a salt it's usually smaller, and in an alloy it also counts how the atoms share the space.", "Our own script averages the atoms' charges, and gives any maximum of the density on a bond between two like atoms of a non-metal or metalloid to those atoms."], "structure": {"cell": {"a": 12.493, "b": 5.794, "c": 5.724}, "sites": [["Sr", "8g", 0.144, 0.2265, 0.25], ["Nb", "4c", 0, 0.7305, 0.25], ["O", "4a", 0, 0, 0], ["O", "8g", 0.1609, 0.7747, 0.25], ["N", "4b", 0, 0.5, 0]], "relaxed_in": "r²SCAN", "starting_structure": "a calculated one from the Open Quantum Materials Database"}, "values": {"mean_charges_e": {"Sr": 1.58, "Nb": 2.67, "O": -1.4, "N": -1.63}, "mean_basin_volumes_Å3": {"Sr": 17.1, "Nb": 9.1, "O": 15.4, "N": 14.1}}, "ground_state": {"method": "r²SCAN", "program": "our DFT code", "energy_above_hull_meV_per_atom": 0, "magnetic_order": "none"}, "notes_on_the_results": {"notes": ["The remaining notes are on the crystal's structure and ground state.", "At its size, the gap in r²SCAN is typically 20 to 40% too narrow, by our tests, and can be under half the real one."]}, "run_times": {"this_property": ["Our DFT code, r²SCAN single point with Bader charges (14 atoms, 200 k-points): 18 s on 4 vCPUs (AMD EPYC)."]}}